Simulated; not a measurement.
{"formula": "Bi3InSe6", "space_group": "Cmc2_1", "property": "orbital make-up of the electronic states", "method": {"name": "r²SCAN+rVV10, with Löwdin's projections of the states", "program": "our DFT code", "known_error": "In our tests on 61 crystals, our DFT code and VASP agreed within 0.05 eV on a centre and 1 point on a share nine times in ten, but another choice of orbitals often changes a share by 10 to 60% of itself, and typically moves a centre by 0.1 eV, or by 0.3 for an early metal's d and 0.7 for a metal's p."}, "notes": ["Our DFT code projects the states on free atoms' orbitals, made orthogonal by Löwdin's method, and our own script averages over energy, so counts and shares are approximate.", "A shell's centre is the mean energy of the middle 80% of its filled states, over all its element's atoms, and its marks are the means around their 10% and 90% points. Its count includes its share of the bonds, so a formally empty shell has one too.", "Energies are from the valence-band top, and states are counted down to −17 eV. A shell may have gaps between its marks, so its centre is a mean and needn't be a level. Weight in a distant band can pull a mark far out, and the centre too.", "The shares of the highest filled and the lowest empty state are means over any states that are degenerate with them. Those within 0.3 eV can differ, since a flatter band nearby can outweigh that state.", "The rest of the states lies in shells that aren't named, such as most elements' outer s, or in no orbital, as between the atoms.", "These states are calculated without spin–orbit coupling, which would split Bi 6p, In 5p and Se 4p.", "The remaining notes are on the crystal's structure and ground state.", "Without spin–orbit coupling, the gap in r²SCAN+rVV10 of a compound of Pb, Bi or Po can be far wider than the real one, as it is in PbTe and Bi₂Te₃.", "With spin–orbit coupling a gap in r²SCAN+rVV10 is usually too narrow, so it needn't be nearer the real one than the gap without."], "caution": "The crystal's structure or ground state is in some doubt; see the notes after the results.", "structure": {"cell": {"a": 11.509, "b": 14.255, "c": 6.956}, "sites": [["Bi", "4a", 0, 0.0972, 0], ["Bi", "8b", 0.1865, 0.3999, 0.098], ["In", "4a", 0, 0.3011, 0.6267], ["Se", "4a", 0, 0.2769, 0.2638], ["Se", "4a", 0, 0.4642, 0.793], ["Se", "8b", 0.1627, 0.0338, 0.2977], ["Se", "8b", 0.1721, 0.2281, 0.8206]], "relaxed_in": "r²SCAN+rVV10", "starting_structure": "a calculated one from the Alexandria database"}, "values": {"filled_shells": {"Bi 6s": {"electrons_per_atom": 2.0, "centre_eV": -10.04, "lower_mark_eV": -13.1, "upper_mark_eV": -3.7}, "Bi 6p": {"electrons_per_atom": 2.3, "centre_eV": null, "lower_mark_eV": null, "upper_mark_eV": -1.4}, "In 5s": {"electrons_per_atom": 1.0, "centre_eV": -6.0, "lower_mark_eV": -12.8, "upper_mark_eV": -3.6}, "In 5p": {"electrons_per_atom": 1.6, "centre_eV": null, "lower_mark_eV": null, "upper_mark_eV": -1.2}, "Se 4p": {"electrons_per_atom": 4.6, "centre_eV": -1.93, "lower_mark_eV": -4.7, "upper_mark_eV": -0.3}}, "shares_within_0.3_eV_of_the_valence_band_top_percent": {"Se 4p": 90, "Bi 6s": 6, "Bi 6p": 2, "the rest": 2}, "shares_within_0.3_eV_of_the_conduction_band_bottom_percent": {"Bi 6p": 60, "Se 4p": 20, "In 5s": 4, "In 5p": 2, "the rest": 14}, "shares_of_the_highest_filled_state_percent": {"Se 4p": 96, "Bi 6s": 1, "Bi 6p": 1, "the rest": 1}, "shares_of_the_lowest_empty_state_percent": {"Bi 6p": 61, "Se 4p": 14, "In 5s": 5, "In 5p": 3, "Bi 6s": 1, "the rest": 16}}, "ground_state": {"method": "r²SCAN+rVV10", "program": "our DFT code", "energy_above_hull_meV_per_atom": 68, "magnetic_order": "none"}, "notes_on_the_results": {"notes": ["Part of Bi 6p lies far down, among the s bands, which pull its lower mark down to −10.3 eV, and can pull its centre too, which comes out at −3.55 eV, so neither is given as a value.", "Part of In 5p lies far down, among the s bands, which pull its lower mark down to −12.9 eV, and can pull its centre too, which comes out at −5.33 eV, so neither is given as a value.", "The remaining notes are on the crystal's structure and ground state.", "Another structure of this formula, one from the Materials Project in space group R3m, lies 64 meV per atom below the crystal.", "The ground state's band edges weren't searched for again with spin–orbit coupling, so its gap with that may be too wide."]}, "run_times": {"this_property": ["Our DFT code, r²SCAN+rVV10 single point with density of states (20 atoms, 36 k-points, 392-point k-mesh for the density of states): 2.3 min on 16 vCPUs (AMD EPYC)."]}}